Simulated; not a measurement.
{"formula": "Cs2NpTe3", "space_group": "Cmcm", "property": "band gap", "method": {"name": "HSE06, without phonons or spin–orbit coupling", "program": "dft", "known_error": "We have no test on such magnets, and in our tests on four magnetic dioxides of actinides HSE06 missed the measured gap by 0.3 eV on average."}, "notes": ["Whether the gap is direct is judged in the zone of the magnetic cell, which is twice as large as the crystal's primitive cell and folds its bands.", "Spin–orbit coupling, which is left out, splits the 5f bands of neptunium, and may change this gap markedly.", "HSE06 with spin–orbit coupling isn't set up here for magnets.", "The remaining notes are on the crystal's structure and ground state.", "A partly filled 5f shell has several states in r²SCAN, and a calculation can end in one that is up to 0.1 eV per atom above the lowest, with another gap and another ranking of the magnetic orders.", "The ground state's moments on neptunium are the spins alone, without the orbital moments that spin–orbit coupling brings. The real moments on neptunium, and their order, may be quite different, or they may vanish.", "The ground state's band edges weren't searched for again with spin–orbit coupling, so its gap with that may be too wide. The ground state's two gaps alone don't show whether spin–orbit coupling has inverted the bands.", "r²SCAN+rVV10 can choose the wrong magnetic order, or give one to a crystal that really has none."], "caution": "The crystal's structure or ground state is in some doubt; see the notes after the results.", "structure": {"cell": {"a": 14.541, "b": 10.955, "c": 7.052}, "sites": [["Cs", "8g", 0.1431, 0.1642, 0.25], ["Np", "4c", 0, 0.6009, 0.25], ["Te", "4c", 0, 0.8663, 0.25], ["Te", "8e", 0.3444, 0, 0]], "relaxed_in": "r²SCAN+rVV10", "starting_structure": "a calculated one, made by putting other elements into a structure from the Materials Project or the Crystallography Open Database and relaxing it with the learned potential PET-OMat"}, "values": {"band_gap_eV": 0.51, "gap_type": "direct", "least_direct_gap_eV": 0.51, "band_gap_with_spin_orbit_eV": null}, "ground_state": {"method": "r²SCAN+rVV10", "program": "dft", "energy_above_hull_meV_per_atom": 92, "band_gap_eV": 0.27, "band_gap_with_spin_orbit_eV": 0.25, "magnetic_order": "antiferromagnetic"}, "notes_on_the_results": {"notes": ["The remaining notes are on the crystal's structure and ground state.", "The crystal's relaxation moved far from the starting structure.", "The crystal's relaxation began in space group Cmc2_1 with 12 atoms in the primitive cell, and ended within 0.03 Å of the higher symmetry of space group Cmcm.", "Another structure of this formula, one from Alexandria in space group C2/m, lies 53 meV per atom below the crystal.", "In its magnetic order, a distortion strains the crystal by up to 0.6% and shifts atoms by up to 0.04 Å, which is averaged out in the structure that is given."]}, "run_times": {"this_property": ["HSE06 single point with band energies, 3 runs (24 atoms, 4 k-points, bands at 7 k-points, spin-polarised): 43 min to 1.7 h each on 32 vCPUs (Intel Xeon), summing to 3.2 h.", "PBEsol+U single point, 2 runs (24 atoms, 4 k-points, spin-polarised): 72 s to 13 min each on 4 vCPUs (Intel Xeon).", "PBEsol+U search for the lowest filling of the orbitals (24 atoms, 4 k-points, spin-polarised, light settings): 21 min on 4 vCPUs (Intel Xeon).", "Together these used 105 vCPU-hours."]}}